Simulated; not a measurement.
{"formula": "Gd2OsIrP2O2", "space_group": "P-4m2", "property": "band gap", "method": {"name": "HSE06, without phonons or spin–orbit coupling", "program": "dft", "known_error": "In our tests HSE06 left no gap in two magnets that are measured to have one of about 1 eV or more."}, "notes": ["The calculation keeps the crystal's symmetry, so it could miss a gap that needs orbitals or charges to order, or atoms to pair.", "The remaining notes are on the crystal's structure and ground state.", "r²SCAN can choose the wrong magnetic order in a metal."], "structure": {"cell": {"a": 3.98, "c": 8.079}, "sites": [["Gd", "2g", 0, 0.5, 0.3622], ["Os", "1a", 0, 0, 0], ["Ir", "1b", 0.5, 0.5, 0], ["P", "2g", 0, 0.5, 0.8481], ["O", "1c", 0.5, 0.5, 0.5], ["O", "1d", 0, 0, 0.5]], "relaxed_in": "r²SCAN", "starting_structure": "a calculated one from the Open Quantum Materials Database"}, "values": {"band_gap_eV": 0.0}, "ground_state": {"method": "r²SCAN", "program": "dft", "energy_above_hull_meV_per_atom": 0, "band_gap_eV": 0.0, "band_gap_with_spin_orbit_eV": 0.0, "magnetic_order": "antiferromagnetic"}, "run_times": {"this_property": ["HSE06 single point with band energies, 2 runs (8 atoms, 128 k-points, bands at 6 k-points, spin-polarised): 60 s to 6.7 min each on 16 vCPUs (Intel Xeon).", "PBEsol+U single point, 2 runs (8 atoms, 18 k-points, spin-polarised): 9 to 11 s each on 4 vCPUs (Intel Xeon).", "PBEsol+U search for the lowest filling of the orbitals (8 atoms, 18 k-points, spin-polarised, light settings): 14 s on 4 vCPUs (Intel Xeon).", "Together these used 2.1 vCPU-hours."]}}